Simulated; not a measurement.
{"formula": "LiAcZr2N4", "space_group": "Cmcm", "property": "relaxed structure and formation energy", "method": {"name": "r²SCAN", "program": "dft", "known_error": "On compounds other than oxides and halides in our tests, it missed measured formation enthalpies by 0.06 eV per atom and volumes by 1.6% on average."}, "notes": ["A learned potential took the relaxation's first steps, and DFT finished it. No distortion of lower symmetry was looked for, except any that an order of spins or orbitals brings, so the crystal may be unstable against one.", "The values with spin–orbit coupling rest on a further run, with no atom moved. All the others leave it out.", "The hull is built from a list of measured and predicted phases of these elements, in the same method. Most of those were relaxed by a learned potential and then loosely by DFT, which in a few left the potential's cell as it was.", "In our tests the cohesive energies of 22 transition metals missed by 0.4 eV per atom on average, and a compound carries its elements' errors in proportion.", "A label such as N1 counts that element's sites, in the structure's order.", "The formation energy is relative to bcc Li, fcc Ac, ω-Zr (lower in r²SCAN than its usual form) and N₂ molecules.", "Our list of phases has no other structure of this formula, so none was compared.", "Actinium has no stable isotope, so this crystal is radioactive."], "caution": "Some of these results are doubtful; see the notes after them.", "structure": {"cell": {"a": 3.365, "b": 11.041, "c": 11.225}, "sites": [["Li", "4c", 0, 0.1649, 0.25], ["Ac", "4c", 0, 0.8969, 0.25], ["Zr", "8f", 0, 0.3643, 0.557], ["N", "4a", 0, 0, 0], ["N", "4c", 0, 0.5725, 0.25], ["N", "8f", 0, 0.2599, 0.1063]], "relaxed_in": "r²SCAN", "before_relaxation": {"source": "a calculated one from the Alexandria database", "space_group": "Cmcm", "cell": {"a": 3.383, "b": 11.098, "c": 11.289}, "sites": [["Li", "4c", 0, 0.1636, 0.25], ["Ac", "4c", 0, 0.8963, 0.25], ["Zr", "8f", 0, 0.3648, 0.5566], ["N", "4a", 0, 0, 0], ["N", "4c", 0, 0.5704, 0.25], ["N", "8f", 0, 0.2606, 0.1073]]}}, "values": {"formation_energy_eV_per_atom": -1.636, "energy_above_hull_meV_per_atom": 0, "cohesive_energy_eV_per_atom": 6.09, "band_gap_eV": 0.38, "gap_is_direct": false, "least_direct_gap_eV": 0.6, "density_g_per_cm3": 7.52, "volume_Å3_per_atom": 13.03, "magnetic_order": "none", "formation_energy_with_spin_orbit_eV_per_atom": -1.635, "band_gap_with_spin_orbit_eV": 0.38, "least_direct_gap_with_spin_orbit_eV": 0.6, "dimensions_of_bonding": 3, "is_polar": false, "nearest_neighbours_Å": {"Li–N": 1.92, "Zr–N": 2.17, "Ac–N": 2.57}, "neighbours": {"Li": "4 N (2 at 1.92 and 2 at 1.97 Å) [LiN₄ tetrahedron, angles 106 to 118°]", "Ac": "8 N (2 at 2.57, 4 at 2.78 and 2 at 3.03 Å), 3 Li (1 at 2.96 and 2 at 3.07 Å), 2 Ac at 3.37 Å and 10 Zr (2 at 3.61, 4 at 3.80 and 4 at 3.85 Å) [1 more N at 3.58 Å]", "Zr": "6 N at 2.17 to 2.34 Å, 2 Li at 2.76 Å, 5 Zr (1 at 3.26, 2 at 3.29 and 2 at 3.37 Å) and 5 Ac (1 at 3.61, 2 at 3.80 and 2 at 3.85 Å) [ZrN₆ octahedron, angles 83 to 97°]", "N1": "4 Zr at 2.34 Å and 2 Ac at 3.03 Å", "N2": "2 Li at 1.97 Å (118° apart), 2 Zr at 2.28 Å and 2 Ac at 2.57 Å", "N3": "1 Li at 1.92 Å, 3 Zr (1 at 2.17 and 2 at 2.24 Å) and 2 Ac at 2.78 Å"}, "shortest_distances_of_other_pairs_Å": {"Li–Li": 3.37}, "lowest_mixture_of_other_formulas": [{"formula": "LiZr2N3", "space_group": "Immm", "share_of_atoms": 0.75, "formation_energy_eV_per_atom": -1.701, "structure_is_by_analogy": true}, {"formula": "AcN", "space_group": "P6_3mc", "share_of_atoms": 0.25, "formation_energy_eV_per_atom": -1.291, "structure_is_from": "the Materials Project"}], "energy_above_that_mixture_meV_per_atom": -38}, "notes_on_the_results": {"notes": ["With a gap as narrow as this crystal's, r²SCAN can put the wrong valley lowest, as it does in Ge.", "Through its 4 N, Li shares edges with 3 Ac and 4 Zr, and corners with 2 Li (Li–N–Li 118°), 2 Ac and 2 Zr. Through its 8 N, Ac shares faces with 2 Ac, edges with 3 Li and 10 Zr, and corners with 2 Li, 2 Ac and 4 Zr. Through its 6 N, Zr shares edges with 2 Li, 5 Ac and 5 Zr, and corners with 1 Li, 2 Ac and 3 Zr (Zr–N–Zr 144 to 180°).", "The relaxed crystal is itself among the listed phases, one from Alexandria.", "No moments survive from a start with parallel spins.", "The band gap is indirect, from Γ to the zone-boundary point k = (0, 1, 0). The least direct gap lies at the zone-boundary point k = (0, 1, 0). Here k is in the reciprocal axes of the conventional cell.", "In r²SCAN, a gap as narrow as this crystal's is often half the real one, or less."]}, "run_times": {"relaxation_and_ground_state": ["The learned potential PET-MAD, first guess at the structure, which DFT may not use (16 atoms): 11 s on 4 vCPUs (Intel Xeon).", "r²SCAN single point, 5 runs (16 atoms): from 15 s (80 k-points) to 42 s (48 k-points, spin-polarised) on 4 vCPUs (Intel Xeon), summing to 2.3 min.", "r²SCAN relaxation (16 atoms, 96 k-points, 8 steps): 51 s on 16 vCPUs (Intel Xeon).", "r²SCAN single point with band energies (16 atoms, 108 k-points, bands at 130 k-points): 8 s on 16 vCPUs (AMD EPYC).", "r²SCAN single point with band energies (16 atoms, 108 k-points, bands at 8 k-points): 23 s on 4 vCPUs (Intel Xeon).", "r²SCAN+SOC single point with band energies (16 atoms, 80 k-points, bands at 11 k-points): 54 s on 16 vCPUs (Intel Xeon).", "Together these used 42 vCPU-minutes."]}}